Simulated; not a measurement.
{"formula": "RbLiPbBr4", "space_group": "P2_1/m", "property": "effective masses", "method": {"name": "r²SCAN+rVV10 without spin–orbit coupling or phonons, as the bare bands' conductivity masses, averaged over each edge's carriers at 300 K", "program": "The DFT code and BoltzTraP2 26.3.1", "known_error": "Without spin–orbit coupling, masses in compounds of Tl, Pb, Bi, Po or At can be far off, and in our tests on two lead chalcogenides were about four times the measured ones or more."}, "notes": ["A carrier's mass is the harmonic mean over directions.", "The distance to the next band is the least at one k-point, among the states within 0.1 eV of the edge.", "Spin–orbit coupling on its heavy atoms can change the masses markedly.", "Coordinates of k are in the reciprocal axes of the conventional cell.", "The remaining notes are on the crystal's structure and ground state.", "Without spin–orbit coupling, the gap in r²SCAN+rVV10 of a halide of Tl or Pb is typically about 10% too narrow.", "With spin–orbit coupling a gap in r²SCAN+rVV10 is usually too narrow, so it needn't be nearer the real one than the gap without."], "caution": "Some of these results are doubtful; see the notes after them.", "values": {"electron_mass_mₑ": 1.5, "electron_masses_by_direction_mₑ": {"along b": 0.65, "at 8° from c": 2.7, "at 8° from the normal to the bc plane": 12}, "electron_density_of_states_mass_mₑ": 4.4, "effective_density_of_conduction_states_at_300_K_per_cm3": 2.3e+20, "conduction_bottom_at": "near k = (0.48, 0.35, 0.01)", "distance_to_the_next_conduction_band_eV": 0.0, "hole_mass_mₑ": 2.1, "hole_masses_by_direction_mₑ": {"along b": 1.4, "at 16° from the normal to the bc plane": 2.1, "at 16° from c": 4.7}, "hole_density_of_states_mass_mₑ": 3.4, "effective_density_of_valence_states_at_300_K_per_cm3": 1.6e+20, "valence_top_at": "near k = (0, 0.29, 0.5)", "distance_to_the_next_valence_band_eV": 0.0}, "structure": {"cell": {"a": 6.964, "b": 7.247, "c": 9.237, "beta": 109.35}, "sites": [["Rb", "2e", 0.251, 0.25, 0.4401], ["Li", "2e", 0.7218, 0.25, 0.8155], ["Pb", "2e", 0.2707, 0.25, 0.9448], ["Br", "2e", 0.9198, 0.25, 0.6415], ["Br", "2e", 0.9374, 0.25, 0.0836], ["Br", "4f", 0.4782, 0.5071, 0.7747]], "relaxed_in": "r²SCAN+rVV10", "starting_structure": "a calculated one from the Alexandria database"}, "ground_state": {"method": "r²SCAN+rVV10", "program": "dft", "energy_above_hull_meV_per_atom": 34, "magnetic_order": "none"}, "notes_on_the_results": {"notes": ["A check of the slopes at some points suggests that the interpolation makes the electrons about 7% too light."]}, "run_times": {"this_property": ["r²SCAN+rVV10 single point with band energies, 6 runs (14 atoms, 24 k-points): from 21 s (bands at 42 k-points) to 44 s (bands at 320 k-points) on 16 vCPUs (Intel Xeon), summing to 2.7 min.", "r²SCAN+rVV10 single point with band energies (14 atoms, 24 k-points, bands at 1 k-point): 11 s on 4 vCPUs (Intel Xeon).", "BoltzTraP2, band interpolation and Boltzmann transport (14 atoms, 8 bands, 790 irreducible k-points): 20 s on 4 vCPUs (AMD EPYC).", "Together these used 46 vCPU-minutes."]}}